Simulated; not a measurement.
{"formula": "Ag2CrH2F8", "space_group": "C2/m", "property": "magnetic ground state among collinear orders", "method": {"name": "r²SCAN+U (U = 1 eV on Cr)", "program": "dft", "known_error": "On oxides and halides with a U in our tests, it told rightly whether a magnet has a net moment or is an antiferromagnet in 158 of 184, missed measured ordered moments by 0.3 μB on average, and gave an order to 10 of 11 that really have none. Its competing phases and elements may have used any of our builds. Put on one zero, their energies agreed within 0.13 meV per atom in nine of ten, but about one magnetic run in fifty ended in another state."}, "notes": ["The moments are spins alone, and a site's is that within a sphere whose radius is about 0.4 of its atom's shortest bond.", "A label such as F3 counts that element's sites, in the structure's order.", "The polarisation is averaged over about 0.1 eV."], "caution": "Some of these results are doubtful; see the notes after them.", "structure": {"cell": {"a": 7.362, "b": 8.231, "c": 5.485, "beta": 116.1}, "sites": [["Ag", "4g", 0, 0.2635, 0], ["Cr", "2c", 0, 0, 0.5], ["H", "4i", 0.3414, 0, 0.2829], ["F", "4i", 0.15, 0, 0.2929], ["F", "4i", 0.4582, 0, 0.2425], ["F", "8j", 0.1603, 0.1643, 0.7368]], "relaxed_in": "r²SCAN+U (U = 1 eV on Cr)", "starting_structure": "a calculated one, made by putting other elements into a structure from the Materials Project or the Crystallography Open Database and relaxing it with the learned potential PET-OMat"}, "values": {"magnetic_order": "ferrimagnetic", "kind_of_order_is_decided_in_this_method": true, "net_moment_μB_per_formula_unit": 2.0, "magnetisation_T": 0.16, "site_moments_μB": {"Ag": -0.25, "Cr": 2.22, "F3": -0.05}, "spin_polarisation_at_fermi_level_percent": 100, "whole_band_gap_of_the_insulating_spin_eV": 4.41, "list_of_orders": [{"order": "parallel spins on Cr with Ag opposed", "energy_meV_per_magnetic_atom": 0}, {"order": "spins opposed in all of the Cr–Cr pairs at 5.49 Å and half at 5.52 Å", "energy_meV_per_magnetic_atom": 46}, {"order": "spins opposed in none of the Cr–Cr pairs at 5.49 Å and half at 5.52 Å", "energy_meV_per_magnetic_atom": 47}, {"order": "spins opposed in all of the Cr–Cr pairs at 5.49 Å and none at 5.52 Å", "energy_meV_per_magnetic_atom": 59}]}, "ground_state": {"method": "r²SCAN+U", "program": "dft", "energy_above_hull_meV_per_atom": 5}, "notes_on_the_results": {"notes": ["By their coarse meshes of k-points, the list's energies can be several meV off.", "The pairs that F bridges at over 140° are Ag–F–Cr at 4.00 Å (141°), all opposed.", "This is the lowest state found from 14 collinear starts. The list's distances and energies, per Cr, are from rougher runs with fewer k-points, on the structure relaxed from parallel spins. With the two compared states relaxed and with the full k-points, the best other state whose large spins aren't parallel (spins opposed in none of the pairs at 5.49 Å and all at 5.52 Å) lies 11.4 meV per Cr higher. The list leaves out further states, from +62 up.", "The best other state, which lay at +105 meV per Cr in the rougher runs, has relaxed into a structure that differs from the ground state's by a strain of up to 2.8% and shifts of up to 0.14 Å. A start with parallel spins that is relaxed from there reaches no clearly lower form.", "The electrons with a U may settle in several states, and this is the lowest that a search found in this cell.", "The ground state's Fermi level lies about 0.3 eV below a gap of about 3.2 eV, with 1 hole between them for every 13 atoms. It is a half-metal, with its gap in the minority spin.", "The crystal comes out as a metal with its U, which suits insulators: a U favours moments, and an order of charges or orbitals that would open a gap can be missed."]}}